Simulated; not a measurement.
{"formula": "Mn5(HAsO4)2(AsO4)2·10H2O", "space_group": "P-1", "property": "relaxed structure and formation energy", "method": {"name": "r²SCAN+U (U = 1.7 eV on Mn)", "program": "dft", "known_error": "On oxides and halides with a U in our tests, it missed measured formation enthalpies by 0.03 eV per atom and volumes by 1% on average. Its competing phases and elements may have used any of our builds. Put on one zero, their energies agreed within 0.13 meV per atom in nine of ten, but about one magnetic run in fifty ended in another state."}, "notes": ["The hull is built from a list of measured and predicted phases of these elements, in the same method. Most of those were relaxed by a learned potential and then loosely by DFT, which in a few left the potential's cell as it was.", "The energies of the metals with a U, and of O₂, F₂ and Cl₂, each have a shift that is fitted to measured formation enthalpies.", "The formation energy leaves out zero-point energy, which matters with so much hydrogen.", "A label such as Mn1 counts that element's sites, in the structure's order.", "Our list of phases has no other structure of this formula, so none was compared.", "In our tests on oxides of divalent Mn or Ni, the gap in r²SCAN with a U was mostly too narrow, by up to 1.8 eV.", "r²SCAN+U can choose the wrong magnetic order, or give one to a crystal that really has none."], "caution": "Some of these results are doubtful; see the notes after them.", "structure": {"cell": {"a": 6.781, "b": 7.882, "c": 10.698, "alpha": 81.27, "beta": 81.46, "gamma": 84.21}, "sites": [["Mn", "1a", 0, 0, 0], ["Mn", "2i", 0.1086, 0.6373, 0.5687], ["Mn", "2i", 0.3999, 0.9171, 0.406], ["H", "2i", 0.1062, 0.339, 0.7679], ["H", "2i", 0.0979, 0.4659, 0.1309], ["H", "2i", 0.1272, 0.7614, 0.8522], ["H", "2i", 0.1902, 0.652, 0.979], ["H", "2i", 0.2078, 0.1897, 0.2954], ["H", "2i", 0.2621, 0.472, 0.7746], ["H", "2i", 0.2666, 0.2117, 0.0624], ["H", "2i", 0.3275, 0.4727, 0.1209], ["H", "2i", 0.3562, 0.0199, 0.0996], ["H", "2i", 0.3742, 0.1311, 0.8151], ["H", "2i", 0.4708, 0.727, 0.2156], ["As", "2i", 0.0792, 0.0388, 0.6663], ["As", "2i", 0.4016, 0.3763, 0.3627], ["O", "2i", 0.0227, 0.8291, 0.7013], ["O", "2i", 0.0948, 0.1195, 0.8019], ["O", "2i", 0.1036, 0.8475, 0.4105], ["O", "2i", 0.1248, 0.464, 0.7563], ["O", "2i", 0.167, 0.7695, 0.9351], ["O", "2i", 0.1801, 0.4428, 0.4403], ["O", "2i", 0.2221, 0.4496, 0.073], ["O", "2i", 0.271, 0.0934, 0.0443], ["O", "2i", 0.302, 0.0494, 0.572], ["O", "2i", 0.3555, 0.189, 0.3036], ["O", "2i", 0.4217, 0.6816, 0.5412], ["O", "2i", 0.4842, 0.8518, 0.2136], ["O", "2i", 0.4826, 0.5116, 0.2335]], "relaxed_in": "r²SCAN+U (U = 1.7 eV on Mn)", "before_relaxation": {"source": "a measured one from the Crystallography Open Database", "space_group": "P-1", "cell": {"a": 6.77, "b": 7.944, "c": 10.691, "alpha": 81.85, "beta": 80.97, "gamma": 84.2}, "sites": [["Mn", "1a", 0, 0, 0], ["Mn", "2i", 0.1085, 0.6383, 0.5659], ["Mn", "2i", 0.4008, 0.9173, 0.4044], ["H", "2i", 0.111, 0.364, 0.77], ["H", "2i", 0.127, 0.446, 0.138], ["H", "2i", 0.146, 0.759, 0.863], ["H", "2i", 0.191, 0.667, 0.967], ["H", "2i", 0.211, 0.179, 0.31], ["H", "2i", 0.234, 0.473, 0.773], ["H", "2i", 0.274, 0.186, 0.056], ["H", "2i", 0.32, 0.472, 0.104], ["H", "2i", 0.371, 0.032, 0.074], ["H", "2i", 0.375, 0.125, 0.805], ["H", "2i", 0.457, 0.73, 0.222], ["As", "2i", 0.0772, 0.039, 0.6665], ["As", "2i", 0.4034, 0.3697, 0.3654], ["O", "2i", 0.019, 0.8323, 0.6898], ["O", "2i", 0.09, 0.1173, 0.8031], ["O", "2i", 0.1035, 0.8475, 0.4094], ["O", "2i", 0.1198, 0.4676, 0.7522], ["O", "2i", 0.1616, 0.7679, 0.938], ["O", "2i", 0.1821, 0.4383, 0.4425], ["O", "2i", 0.2428, 0.4458, 0.0647], ["O", "2i", 0.2751, 0.0863, 0.0436], ["O", "2i", 0.3016, 0.048, 0.5732], ["O", "2i", 0.3571, 0.186, 0.3051], ["O", "2i", 0.4224, 0.6848, 0.5382], ["O", "2i", 0.4848, 0.8421, 0.2149], ["O", "2i", 0.4864, 0.5037, 0.2372]]}}, "values": {"formation_energy_eV_per_atom": -1.395, "energy_above_hull_meV_per_atom": 1, "band_gap_eV": 2.68, "gap_is_direct": false, "least_direct_gap_eV": 3.02, "density_g_per_cm3": 3.02, "volume_Å3_per_atom": 9.77, "magnetic_order": "ferrimagnetic", "kind_of_order_is_decided_in_this_method": false, "net_moment_μB_per_formula_unit": 5.0, "dimensions_of_bonding": 3, "is_polar": false, "nearest_neighbours_Å": {"H–O": 0.97, "As–O": 1.67, "Mn–O": 2.12}, "neighbours": {"Mn1, Mn2 and Mn3": "6 O at 2.12 to 2.27 Å [MnO₆ octahedron, angles 78 to 108°]", "H1, H5, H6 and H11": "1 O at 0.99 to 1.02 Å, facing 1 O at 1.58 to 1.74 Å (O–H···O 166 to 173°)", "H2, H3, H4, H7, H8, H9 and H10": "1 O at 0.97 to 0.98 Å, facing 1 O at 1.76 to 1.93 Å (O–H···O 158 to 174°)", "As1 and As2": "4 O at 1.67 to 1.76 Å [AsO₄ tetrahedron, angles 105 to 114°]", "O1": "1 H at 1.58 Å (bonded to another atom), 1 As at 1.71 Å and 1 Mn at 2.21 Å (As–O–Mn 124°)", "O2": "1 As at 1.69 Å and 1 Mn at 2.21 Å (As–O–Mn 127°)", "O3, O6, O9 and O11": "1 As at 1.68 to 1.69 Å and 2 Mn at 2.12 to 2.18 Å", "O4, O5, O8 and O12": "2 H at 0.97 to 0.99 Å (106 to 109° apart) and 1 Mn at 2.18 to 2.26 Å", "O7": "2 H at 0.98 Å (104° apart)", "O10": "1 H at 1.02 Å, 1 As at 1.76 Å and 1 Mn at 2.27 Å (As–O–Mn 125°)", "O13": "1 As at 1.67 Å"}, "shortest_distances_of_other_pairs_Å": {"Mn–Mn": 3.09}, "lowest_mixture_of_other_formulas": [{"formula": "Mn5(HAsO4)2(AsO4)2·4H2O", "space_group": "C2/c", "share_of_atoms": 0.684, "formation_energy_eV_per_atom": -1.536, "structure_is_from": "the Materials Project"}, {"formula": "H2O", "space_group": "Cmc2_1", "share_of_atoms": 0.316, "formation_energy_eV_per_atom": -1.094, "structure_is_from": "the Materials Project"}], "energy_above_that_mixture_meV_per_atom": 1}, "measured": ["Measured at an unlisted temperature: a = 6.770 Å, b = 7.944 Å, c = 10.691 Å, α = 81.85°, β = 80.97° and γ = 84.20° (American Mineralogist 74, 676, 1989; COD 9001224). The relaxed volume is 0.6% smaller. In the measured cell, the relaxed fractional coordinates put every atom but H within 0.16 Å of its measured place, and every H within 0.29 Å. A measured place of H is often rough, above all where it was found with X-rays, which hardly see H and put it too near the atom that it is bonded to.", "Measured: density 3 g/cm³ (geigerite, calculated from X-ray cell).", "Measured: density 3.05 g/cm³ (geigerite, given as specific gravity).", "Measured: volume 9.83 Å³/atom (diffraction)."], "notes_on_the_results": {"notes": ["DFT reaches this structure both by itself and after a learned potential has taken the relaxation's first steps. No distortion of lower symmetry was looked for, except any that an order of spins or orbitals brings, so the crystal may be unstable against one.", "Through its 6 O, Mn1 shares corners with 2 As. Through their 6 O, Mn2 and Mn3 each share edges with 2 Mn, and corners with 5 As. Through its 4 O, As1 shares corners with 6 Mn. Through its 4 O, As2 shares corners with 5 Mn.", "The formation energy is relative to Mn's fitted energy, H₂ molecules, black As (not its usual form) and O₂'s fitted energy.", "The relaxed crystal is itself among the listed phases, one from the Materials Project, and the Materials Project or the COD lists a sample in its space group.", "The magnetic order is undecided, since the lowest states are too close to rank with confidence.", "The gap depends on the order: in r²SCAN+U and on the same k-points, another state, with opposed spins and no net moment, has a gap that is 0.14 eV wider.", "Occupations of the d shells' natural orbitals, out of 1 for each spin, with U = 1.7 eV on Mn: Mn1, majority 1.00 × 3, 0.99 × 2 and minority 0.08 × 2, 0.02, 0.01 × 2; Mn2, majority 1.00 × 3, 0.99 × 2 and minority 0.08 × 2, 0.02 × 3; Mn3, majority 1.00 × 3, 0.99 × 2 and minority 0.09, 0.08, 0.03, 0.02 × 2.", "The band gap is indirect, from the zone-boundary point k = (0.5, 0.5, 0.5) to Γ. Both edges of the gap belong to the majority spin. The least direct gap within one spin lies at a point near k = (0, 0.01, 0.13). Here k is in the reciprocal axes of the conventional cell."]}, "run_times": {"relaxation_and_ground_state": ["The learned potential PET-OMat, first guess at the structure, which DFT may not use (57 atoms): 22 s on 4 vCPUs (AMD EPYC).", "r²SCAN+U single point, 43 runs (spin-polarised): from 11 s (57 atoms, 18 k-points, light settings) to 29 s (114 atoms, 12 k-points, light settings) on 16 vCPUs (AMD EPYC), summing to 14 min.", "r²SCAN+U relaxation, 7 runs (spin-polarised): from 29 s (57 atoms, 12 k-points, 7 steps) to 3.9 min (57 atoms, 96 k-points, 5 steps) on 16 vCPUs (AMD EPYC), summing to 12 min.", "r²SCAN+U single point with band energies, 3 runs (57 atoms, 96 k-points, spin-polarised): from 1.8 min (bands at 15 k-points) to 2.8 min (bands at 73 k-points) on 16 vCPUs (AMD EPYC), summing to 7.3 min.", "Together these used 9.1 vCPU-hours."]}}